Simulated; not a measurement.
{"formula": "AgAu2O4", "space_group": "I4_1/a", "property": "lattice thermal conductivity", "of": {"temperature_K": 600}, "method": {"name": "the phonons' Boltzmann equation with three-phonon, four-phonon and isotope scattering but none by spins, and wave-like tunnelling between branches, on forces from r²SCAN", "program": "The DFT code, phono3py 4.13 and FourPhonon 1.3, with our own scripts for the force constants", "known_error": "In our test of r²SCAN near 300 K on 44 crystals that are bonded in three dimensions, it lay typically 13% above single crystals' measured values and 50% above polycrystals', and one in ten was off by a factor of 2. None of those was a metal or a magnet, or held hydrogen."}, "notes": ["Ag and Au are ordered here on sites with like surroundings, over which a real sample may mix them at random. The conductivity is the ordered model's. Scattering by disorder is left out, so the disordered alloy's may be several times lower, above all where it mixes unlike masses.", "The conductivity is a mean over directions, for the perfect lattice as it is at 0 K, whether or not that survives to this temperature.", "The forces are those of the ferromagnetic state that was calculated, at 0 K. Heat that the spins carry is left out, and so is their scattering of phonons. That scattering would lower the lattice's part, above all where the spins are disordered. In our test at 300 K, MnF₂, MnO and MnTe, and NiO and Fe₂O₃ with a U, came out at 0.7 to 1.4 times their measured conductivities, but Cr₂O₃ at 3.4 times.", "The strongest bonds set the cubic forces' share, which says little of a loosely held atom.", "The carriers' medians are weighted by the heat that each mode carries, and that of the free path needn't be the product of the other two. These medians follow whichever modes still carry the heat, so more scattering can raise them.", "Branches are counted from the lowest at each wavevector.", "The phonons' mesh has 490 wavevectors, and a listed mode's share of the heat is that of all its equivalent wavevectors together. The modes nearest Γ also stand for the longer waves that the mesh misses, so their shares, and those of the lowest frequencies, depend on the mesh.", "Tunnelling between branches is in the conductivity, and is left out of the shares of the heat and of the medians.", "The heat capacity and the diffusivity too are the vibrations' alone.", "Wavevectors q are in the reciprocal axes of the conventional cell.", "The values leave out spin–orbit coupling.", "The remaining notes are on the crystal's structure and ground state.", "r²SCAN can choose the wrong magnetic order, or give one to a crystal that really has none."], "caution": "Some of these results are doubtful; see the notes after them.", "values": {"conductivity_W_per_m_K": 7.1, "conductivity_by_axis_W_per_m_K": {"a": 7.0, "b": 7.0, "c": 7.2}, "isotopically_pure_conductivity_W_per_m_K": 7.1, "conductivity_in_100_nm_grains_W_per_m_K": 4.9, "frequency_below_which_heat_is_carried_in_100_nm_grains_cm-1": {"50%": 68, "90%": 179}, "percent_of_heat_by_the_lowest_three_branches_in_100_nm_grains": 53, "lattice_thermal_diffusivity_mm2_per_s": 2.4, "isochoric_heat_capacity_MJ_per_m3_K": 2.99, "heat_carriers": {"median_free_path_nm": 33, "median_speed_km_per_s": 2.1, "median_lifetime_ps": 16, "percent_of_heat_capacity_that_carries_half_the_heat": 1.5}, "frequency_below_which_heat_is_carried_cm-1": {"50%": 51, "90%": 144}, "percent_of_heat_by_frequency_cm-1": {"0 to 25": 13, "25 to 50": 33, "50 to 75": 21, "75 to 100": 12, "100 to 125": 9, "125 to 150": 3, "150 to 175": 2, "175 to 200": 2, "200 to 225": 1, "over 225": 4}, "percent_of_heat_by_branch": {"1": 23, "2": 23, "3": 20, "4": 3, "5": 4, "6": 3, "7 to 42": 24}, "modes_that_carry_the_most_heat": [{"branch": 3, "at": "q = (1/7, 0, 1/5)", "equivalent_wavevectors": 8, "frequency_cm-1": 41, "speed_km_per_s": 3.9, "lifetime_ps": 30, "percent_of_heat": 4.0}, {"branch": 3, "at": "q = (0, 0, 1/5)", "equivalent_wavevectors": 2, "frequency_cm-1": 26, "speed_km_per_s": 4.0, "lifetime_ps": 100, "percent_of_heat": 3.3}, {"branch": 3, "at": "q = (1/7, 0, 0)", "equivalent_wavevectors": 4, "frequency_cm-1": 34, "speed_km_per_s": 4.1, "lifetime_ps": 34, "percent_of_heat": 3.3}, {"branch": 2, "at": "q = (1/7, 0, 1/5)", "equivalent_wavevectors": 8, "frequency_cm-1": 24, "speed_km_per_s": 2.4, "lifetime_ps": 55, "percent_of_heat": 2.8}, {"branch": 2, "at": "q = (1/7, 0, 0)", "equivalent_wavevectors": 4, "frequency_cm-1": 16, "speed_km_per_s": 2.1, "lifetime_ps": 110, "percent_of_heat": 2.8}, {"branch": 3, "at": "q = (1/7, 1/7, 1/5)", "equivalent_wavevectors": 8, "frequency_cm-1": 51, "speed_km_per_s": 3.8, "lifetime_ps": 17, "percent_of_heat": 1.9}, {"branch": 1, "at": "q = (1/7, 1/7, 1/5)", "equivalent_wavevectors": 8, "frequency_cm-1": 28, "speed_km_per_s": 2.3, "lifetime_ps": 42, "percent_of_heat": 1.7}, {"branch": 1, "at": "q = (1/7, 0, 1/5)", "equivalent_wavevectors": 8, "frequency_cm-1": 20, "speed_km_per_s": 2.1, "lifetime_ps": 42, "percent_of_heat": 1.7}], "heat_capacity_weighted_anharmonic_linewidth_percent_of_frequency": 1.9, "cubic_forces_at_classical_thermal_displacements_percent_of_harmonic": 20, "four_phonon_percent_of_heat_carrying_phonons_scattering": 11, "tunnelling_percent_of_conductivity": 5}, "structure": {"origin_choice": 2, "cell": {"a": 5.854, "c": 10.6}, "sites": [["Ag", "4a", 0, 0.25, 0.125], ["Au", "8d", 0, 0, 0.5], ["O", "16f", 0.1891, 0.0405, 0.344]], "relaxed_in": "r²SCAN", "starting_structure": "a calculated one from the Open Quantum Materials Database"}, "ground_state": {"method": "r²SCAN", "program": "dft", "energy_above_hull_meV_per_atom": 0, "magnetic_order": "ferromagnetic"}, "notes_on_the_results": {"notes": ["The force constants were fitted to the forces in 100 randomly displaced supercells, without the long-range forces of Born charges, which couldn't be calculated.", "The conductivity would be 13% higher without four-phonon scattering, and unchanged in the relaxation-time approximation.", "Our own correction for the longest sound waves, which phono3py's mesh samples poorly, gives 11% of the conductivity.", "The grains' walls are taken to scatter every phonon. The conductivity in grains includes 0.34 W/(m K) of tunnelling, which was calculated again with the walls' scattering added to the modes' widths.", "Tunnelling isn't calculated again for the mean values without four-phonon scattering and with one isotope of each element, but is held at 0.33 W/(m K).", "By the fitted force constants, the lowest optical mode at Γ is 71 cm⁻¹, moving the atoms mostly along c, with 79% of its kinetic energy on Ag and 19% on Au; and the lowest mode of the waves that double the cell, at the zone-boundary point q = (0, 0, 1), is 51 cm⁻¹, moving the atoms mostly perpendicular to c, with 56% of its kinetic energy on Au, 29% on Ag and 16% on O. A mode can be low because its atoms are heavy, so these shares needn't show which atom is held most loosely.", "A separate calculation of its harmonic spectrum, by frozen waves, found no imaginary mode at its own wavevectors.", "The remaining notes are on the crystal's structure and ground state.", "Without a U, the gap in r²SCAN of a compound with moments on an open d shell can be several times too narrow."]}, "run_times": {"this_property": ["Drawing of randomly displaced supercells: 2 s on 4 vCPUs (AMD EPYC).", "r²SCAN single point, 104 runs (spin-polarised): from 43 s (42 atoms, 32 k-points) to 3.9 min (70 atoms, 60 k-points) on 16 vCPUs, summing to 2.3 h.", "PBEsol+U single point, 4 runs (14 atoms, spin-polarised): from 8 s to 10 s (both of those: 4×4×4 k-mesh) on 4 vCPUs (AMD EPYC), summing to 34 s.", "PBEsol+U single point (14 atoms, 576 k-points, spin-polarised): 16 s on 16 vCPUs (AMD EPYC).", "PBEsol+U search for the lowest filling of the orbitals, 2 runs (14 atoms, 16 k-points, spin-polarised, light settings): 5 to 15 s each on 4 vCPUs (AMD EPYC).", "PBEsol+U relaxation (14 atoms, 200 k-points, spin-polarised, 6 steps): 9 s on 16 vCPUs (AMD EPYC).", "PBEsol+U single point with band energies, 5 runs (14 atoms, 576 k-points, spin-polarised): from 15 s (bands at 3 k-points) to 43 s (bands at 641 k-points) on 16 vCPUs (AMD EPYC), summing to 1.9 min.", "phono3py and FourPhonon, phonon Boltzmann transport with three-phonon scattering and randomly sampled four-phonon processes, after a fit of force constants to given forces (14 atoms, 490 three-phonon q-points): 4.3 min on 16 vCPUs (AMD EPYC).", "Together these used 39 vCPU-hours."]}}